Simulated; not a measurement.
{"series": "Crystals in Fm-3m with 1 In, 2 Pd and 1 X in the primitive cell: Hall coefficients", "what_changes": "the element X, and at times its site or the structure's type", "about": "These values are gathered from the members' own records, and the series may have further members that aren't given here. A pair of members is compared in the methods that have both. The methods disagree on it if two put it in opposite orders, each by more than any stated margin, and it's otherwise too close to tell if one is within that margin. Signs are counted likewise. A percentage is null where the mean size is within the margin. Agreement between methods doesn't show that they're right.", "quantities": [{"quantity": "the mean weak-field Hall coefficient at 295 K, for equal mean free paths, in 1e-10 m³/C", "methods_and_checks": ["Plane-wave PAW DFT, on perfect crystals at zero pressure, some of which may really be disordered, or stable only at another pressure or temperature. The main method is r²SCAN. Every method takes the main one's 0 K lattice. The transport is semiclassical, and the scattering isn't calculated: all states are assumed to have equal paths. The mean is a third of the Hall tensor's trace, and is negative for electrons. Our Hall coefficients missed their lab check, which was fixed beforehand for equal paths. In 15 nonmagnetic compounds at room temperature, two of them silicides and none an aluminide, the main method's differed from the measured ones by a median 59%, with one sign wrong, and 5 of 14 elements' signs were wrong too. For equal times the compounds' differed by 57%, with no sign wrong. With the phonons' own scattering they differed by 39%, with no sign wrong, in the 14 that gave a value. Most of the measurements are of films or were read off figures, and three doubtful ones were left out. Other studies of three of our worst misses, which we looked for only afterwards, differ from those used by up to tenfold and lie nearer to ours, so these figures may overstate our errors up to twofold."], "members": [{"member": "ScPd2In (Fm-3m)", "note": "In HSE06 the program warned of a possible lower state, with a gap or unpaired spins, though true metals can get that warning too. None was searched for. Its lattice has imaginary harmonic phonons at 295 K in PBEsol, of up to 2i meV. Whether the real crystal keeps this structure wasn't calculated.", "r²SCAN": 0.995, "PBEsol": 1.01, "LAK": 0.99, "HSE06": 0.926, "r²SCAN with spin–orbit coupling": 0.984}, {"member": "YPd2In (Fm-3m)", "note": "In HSE06 the program warned of a possible lower state, with a gap or unpaired spins, though true metals can get that warning too. None was searched for. Its lattice has imaginary harmonic phonons at 295 K in PBEsol, of up to 0.87i meV. Whether the real crystal keeps this structure wasn't calculated. In PBEsol the program warned that its phonons hadn't converged with their meshes. The mean Hall coefficient's sign depends on the scattering: r²SCAN's for equal paths is the opposite of that for the phonons' own scattering in RPBE, and so may be wrong.", "r²SCAN": 0.93, "PBEsol": 0.948, "LAK": 0.952, "HSE06": 0.871, "r²SCAN with spin–orbit coupling": 0.926}, {"member": "LuPd2In (Fm-3m)", "note": "In HSE06 the program warned of a possible lower state, with a gap or unpaired spins, though true metals can get that warning too. None was searched for. The mean Hall coefficient's sign depends on the scattering: r²SCAN's for equal paths is the opposite of that for the phonons' own scattering in RPBE, and so may be wrong.", "r²SCAN": 0.857, "PBEsol": 0.867, "LAK": 0.864, "HSE06": 0.81, "r²SCAN with spin–orbit coupling": 0.857}], "agreement": {"margin": 0.05, "all methods": {"on_each_member's_sign": {"agree": 3, "disagree": 0}, "on_each_pair's_order": {"agree": 2, "disagree": 0, "too_close_to_tell": 1}}, "PBEsol against r²SCAN": {"on_each_member's_sign": {"agree": 3, "disagree": 0}, "on_each_pair's_order": {"agree": 3, "disagree": 0}, "mean_difference": 0.0143, "mean_absolute_difference_as_percent_of_the_mean_size": 1.5, "mean_absolute_difference_in_changes_between_members_as_percent_of_their_mean_size": 5.8}, "LAK against r²SCAN": {"on_each_member's_sign": {"agree": 3, "disagree": 0}, "on_each_pair's_order": {"agree": 2, "disagree": 0, "too_close_to_tell": 1}, "mean_difference": 0.008, "mean_absolute_difference_as_percent_of_the_mean_size": 1.2, "mean_absolute_difference_in_changes_between_members_as_percent_of_their_mean_size": 19.6}, "HSE06 against r²SCAN": {"on_each_member's_sign": {"agree": 3, "disagree": 0}, "on_each_pair's_order": {"agree": 3, "disagree": 0}, "mean_difference": -0.0583, "mean_absolute_difference_as_percent_of_the_mean_size": 6.3, "mean_absolute_difference_in_changes_between_members_as_percent_of_their_mean_size": 15.9}, "r²SCAN with spin–orbit coupling against r²SCAN": {"on_each_member's_sign": {"agree": 3, "disagree": 0}, "on_each_pair's_order": {"agree": 3, "disagree": 0}, "mean_difference": -0.005, "mean_absolute_difference_as_percent_of_the_mean_size": 0.5, "mean_absolute_difference_in_changes_between_members_as_percent_of_their_mean_size": 8.0}}}, {"quantity": "the mean weak-field Hall coefficient at 295 K, for equal relaxation times, in 1e-10 m³/C", "methods_and_checks": ["Plane-wave PAW DFT, on perfect crystals at zero pressure, some of which may really be disordered, or stable only at another pressure or temperature. The main method is r²SCAN. Every method takes the main one's 0 K lattice. The transport is semiclassical, and the scattering isn't calculated: all states are assumed to have equal times. The mean is a third of the Hall tensor's trace, and is negative for electrons. Our Hall coefficients missed their lab check, which was fixed beforehand for equal paths. In 15 nonmagnetic compounds at room temperature, two of them silicides and none an aluminide, the main method's differed from the measured ones by a median 59%, with one sign wrong, and 5 of 14 elements' signs were wrong too. For equal times the compounds' differed by 57%, with no sign wrong. With the phonons' own scattering they differed by 39%, with no sign wrong, in the 14 that gave a value. Most of the measurements are of films or were read off figures, and three doubtful ones were left out. Other studies of three of our worst misses, which we looked for only afterwards, differ from those used by up to tenfold and lie nearer to ours, so these figures may overstate our errors up to twofold."], "members": [{"member": "ScPd2In (Fm-3m)", "note": "In HSE06 the program warned of a possible lower state, with a gap or unpaired spins, though true metals can get that warning too. None was searched for. Its lattice has imaginary harmonic phonons at 295 K in PBEsol, of up to 2i meV. Whether the real crystal keeps this structure wasn't calculated.", "r²SCAN": 0.302, "PBEsol": 0.3, "LAK": 0.324, "HSE06": 0.245, "r²SCAN with spin–orbit coupling": 0.28}, {"member": "YPd2In (Fm-3m)", "note": "In HSE06 the program warned of a possible lower state, with a gap or unpaired spins, though true metals can get that warning too. None was searched for. Its lattice has imaginary harmonic phonons at 295 K in PBEsol, of up to 0.87i meV. Whether the real crystal keeps this structure wasn't calculated. In PBEsol the program warned that its phonons hadn't converged with their meshes. The mean Hall coefficient's sign depends on the scattering: r²SCAN's for equal paths is the opposite of that for the phonons' own scattering in RPBE, and so may be wrong.", "r²SCAN": -0.001, "PBEsol": -0.027, "LAK": 0.041, "HSE06": -0.06, "r²SCAN with spin–orbit coupling": -0.018}, {"member": "LuPd2In (Fm-3m)", "note": "In HSE06 the program warned of a possible lower state, with a gap or unpaired spins, though true metals can get that warning too. None was searched for. The mean Hall coefficient's sign depends on the scattering: r²SCAN's for equal paths is the opposite of that for the phonons' own scattering in RPBE, and so may be wrong.", "r²SCAN": 0.032, "PBEsol": 0.001, "LAK": 0.053, "HSE06": -0.028, "r²SCAN with spin–orbit coupling": 0.054}], "agreement": {"margin": 0.05, "all methods": {"on_each_member's_sign": {"agree": 1, "disagree": 0, "too_close_to_tell": 2}, "on_each_pair's_order": {"agree": 2, "disagree": 0, "too_close_to_tell": 1}}, "PBEsol against r²SCAN": {"on_each_member's_sign": {"agree": 1, "disagree": 0, "too_close_to_tell": 2}, "on_each_pair's_order": {"agree": 2, "disagree": 0, "too_close_to_tell": 1}, "mean_difference": -0.0197, "mean_absolute_difference_as_percent_of_the_mean_size": 17.6, "mean_absolute_difference_in_changes_between_members_as_percent_of_their_mean_size": 9.6}, "LAK against r²SCAN": {"on_each_member's_sign": {"agree": 1, "disagree": 0, "too_close_to_tell": 2}, "on_each_pair's_order": {"agree": 2, "disagree": 0, "too_close_to_tell": 1}, "mean_difference": 0.0283, "mean_absolute_difference_as_percent_of_the_mean_size": 25.4, "mean_absolute_difference_in_changes_between_members_as_percent_of_their_mean_size": 6.9}, "HSE06 against r²SCAN": {"on_each_member's_sign": {"agree": 1, "disagree": 0, "too_close_to_tell": 2}, "on_each_pair's_order": {"agree": 2, "disagree": 0, "too_close_to_tell": 1}, "mean_difference": -0.0587, "mean_absolute_difference_as_percent_of_the_mean_size": 52.5, "mean_absolute_difference_in_changes_between_members_as_percent_of_their_mean_size": 1.0}, "r²SCAN with spin–orbit coupling against r²SCAN": {"on_each_member's_sign": {"agree": 1, "disagree": 0, "too_close_to_tell": 2}, "on_each_pair's_order": {"agree": 2, "disagree": 0, "too_close_to_tell": 1}, "mean_difference": -0.00567, "mean_absolute_difference_as_percent_of_the_mean_size": 18.2, "mean_absolute_difference_in_changes_between_members_as_percent_of_their_mean_size": 14.5}}}, {"quantity": "the mean weak-field Hall coefficient at 295 K, for the phonons' own scattering, in 1e-10 m³/C", "methods_and_checks": ["Plane-wave PAW DFT, on perfect crystals at zero pressure, some of which may really be disordered, or stable only at another pressure or temperature. The main method is r²SCAN. The linearised Boltzmann equation was solved at 295 K, at each functional's own 0 K lattice and without spin–orbit coupling, with harmonic phonons and their couplings from density-functional perturbation theory. It leaves out thermal expansion, anharmonicity, defects and all other scattering. The mean is a third of the Hall tensor's trace, and is negative for electrons. Our Hall coefficients missed their lab check, which was fixed beforehand for equal paths. In 15 nonmagnetic compounds at room temperature, two of them silicides and none an aluminide, the main method's differed from the measured ones by a median 59%, with one sign wrong, and 5 of 14 elements' signs were wrong too. For equal times the compounds' differed by 57%, with no sign wrong. With the phonons' own scattering they differed by 39%, with no sign wrong, in the 14 that gave a value. Most of the measurements are of films or were read off figures, and three doubtful ones were left out. Other studies of three of our worst misses, which we looked for only afterwards, differ from those used by up to tenfold and lie nearer to ours, so these figures may overstate our errors up to twofold."], "members": [{"member": "ScPd2In (Fm-3m)", "note": "In HSE06 the program warned of a possible lower state, with a gap or unpaired spins, though true metals can get that warning too. None was searched for. Its lattice has imaginary harmonic phonons at 295 K in PBEsol, of up to 2i meV. Whether the real crystal keeps this structure wasn't calculated. There's no value in PBEsol.", "r²SCAN": 0.632, "RPBE": 0.416}, {"member": "YPd2In (Fm-3m)", "note": "In HSE06 the program warned of a possible lower state, with a gap or unpaired spins, though true metals can get that warning too. None was searched for. Its lattice has imaginary harmonic phonons at 295 K in PBEsol, of up to 0.87i meV. Whether the real crystal keeps this structure wasn't calculated. In PBEsol the program warned that its phonons hadn't converged with their meshes. In r²SCAN and RPBE the program puts the Hall tensor's numerical error at over 5%. With the phonons' scattering, the methods disagree on the mean Hall coefficient's sign. In r²SCAN the program warned that its phonons hadn't converged with their meshes. There's no value in PBEsol.", "r²SCAN": 0.173, "RPBE": -0.088}, {"member": "LuPd2In (Fm-3m)", "note": "In HSE06 the program warned of a possible lower state, with a gap or unpaired spins, though true metals can get that warning too. None was searched for. In r²SCAN and RPBE the program puts the Hall tensor's numerical error at over 5%. With the phonons' scattering, the methods disagree on the mean Hall coefficient's sign.", "r²SCAN": 0.137, "PBEsol": 0.223, "RPBE": -0.094}], "agreement": {"margin": 0.05, "all methods": {"on_each_member's_sign": {"agree": 1, "disagree": 2}, "on_each_pair's_order": {"agree": 2, "disagree": 0, "too_close_to_tell": 1}}, "RPBE against r²SCAN": {"on_each_member's_sign": {"agree": 1, "disagree": 2}, "on_each_pair's_order": {"agree": 2, "disagree": 0, "too_close_to_tell": 1}, "mean_difference": -0.236, "mean_absolute_difference_as_percent_of_the_mean_size": 75.2, "mean_absolute_difference_in_changes_between_members_as_percent_of_their_mean_size": 9.1}}}, {"quantity": "the transverse magnetoresistance at 295 K, in 10 T and for a path of 10 nm, in %", "methods_and_checks": ["Plane-wave PAW DFT, on perfect crystals at zero pressure, some of which may really be disordered, or stable only at another pressure or temperature. The main method is r²SCAN. Every method takes the main one's 0 K lattice. The transport is semiclassical, and the scattering isn't calculated: all states are assumed to have equal paths. It's a mean over three axes at right angles, and has no lab check."], "members": [{"member": "ScPd2In (Fm-3m)", "note": "In HSE06 the program warned of a possible lower state, with a gap or unpaired spins, though true metals can get that warning too. None was searched for. Its lattice has imaginary harmonic phonons at 295 K in PBEsol, of up to 2i meV. Whether the real crystal keeps this structure wasn't calculated.", "r²SCAN": 0.93, "PBEsol": 0.95, "LAK": 0.9, "HSE06": 0.9, "r²SCAN with spin–orbit coupling": 0.88}, {"member": "YPd2In (Fm-3m)", "note": "In HSE06 the program warned of a possible lower state, with a gap or unpaired spins, though true metals can get that warning too. None was searched for. Its lattice has imaginary harmonic phonons at 295 K in PBEsol, of up to 0.87i meV. Whether the real crystal keeps this structure wasn't calculated. In PBEsol the program warned that its phonons hadn't converged with their meshes.", "r²SCAN": 1.2, "PBEsol": 1.3, "LAK": 1.2, "HSE06": 1.2, "r²SCAN with spin–orbit coupling": 1.2}, {"member": "LuPd2In (Fm-3m)", "note": "In HSE06 the program warned of a possible lower state, with a gap or unpaired spins, though true metals can get that warning too. None was searched for.", "r²SCAN": 1.1, "PBEsol": 1.1, "LAK": 1.0, "HSE06": 1.1, "r²SCAN with spin–orbit coupling": 1.0}], "agreement": {"margin": 0.01, "all methods": {"on_each_member's_sign": {"agree": 3, "disagree": 0}, "on_each_pair's_order": {"agree": 3, "disagree": 0}}, "PBEsol against r²SCAN": {"on_each_member's_sign": {"agree": 3, "disagree": 0}, "on_each_pair's_order": {"agree": 3, "disagree": 0}, "mean_difference": 0.04, "mean_absolute_difference_as_percent_of_the_mean_size": 3.7, "mean_absolute_difference_in_changes_between_members_as_percent_of_their_mean_size": 37.0}, "LAK against r²SCAN": {"on_each_member's_sign": {"agree": 3, "disagree": 0}, "on_each_pair's_order": {"agree": 3, "disagree": 0}, "mean_difference": -0.0433, "mean_absolute_difference_as_percent_of_the_mean_size": 4.0, "mean_absolute_difference_in_changes_between_members_as_percent_of_their_mean_size": 37.0}, "HSE06 against r²SCAN": {"on_each_member's_sign": {"agree": 3, "disagree": 0}, "on_each_pair's_order": {"agree": 3, "disagree": 0}, "mean_difference": -0.01, "mean_absolute_difference_as_percent_of_the_mean_size": 0.9, "mean_absolute_difference_in_changes_between_members_as_percent_of_their_mean_size": 11.1}, "r²SCAN with spin–orbit coupling against r²SCAN": {"on_each_member's_sign": {"agree": 3, "disagree": 0}, "on_each_pair's_order": {"agree": 3, "disagree": 0}, "mean_difference": -0.05, "mean_absolute_difference_as_percent_of_the_mean_size": 4.6, "mean_absolute_difference_in_changes_between_members_as_percent_of_their_mean_size": 37.0}}}]}